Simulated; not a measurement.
{"formula": "Cs2NiAuO4", "space_group": "Fdd2", "property": "band gap", "method": {"name": "HSE06, without phonons or spin–orbit coupling, but for the values that name the coupling", "program": "dft", "known_error": "In our tests on 44 magnetic insulators of 3d metals, HSE06 missed the measured gap, mostly an edge of absorption, by 0.7 eV on average, and was usually too wide."}, "notes": ["Whether the gap is direct is judged in the zone of the magnetic cell, which is twice as large as the crystal's primitive cell and folds its bands.", "That is with the moments along c, and is only an estimate, since a magnet's band edges may be other states in the two methods.", "The remaining notes are on the crystal's structure and ground state.", "r²SCAN+U+rVV10 can choose the wrong magnetic order, or give one to a crystal that really has none.", "With a U, an order of the d orbitals can distort a crystal far more than it really does."], "structure": {"cell": {"a": 5.703, "b": 13.971, "c": 19.517}, "sites": [["Cs", "8a", 0, 0, 0], ["Cs", "8a", 0, 0, 0.3326], ["Ni", "8a", 0, 0, 0.1656], ["Au", "8a", 0, 0, 0.6665], ["O", "16b", 0.0178, 0.342, 0.4137], ["O", "16b", 0.0246, 0.1619, 0.4188]], "relaxed_in": "r²SCAN+U+rVV10 (U = 2.4 eV on Ni)", "starting_structure": "a calculated one from the Alexandria database"}, "values": {"band_gap_eV": 2.45, "gap_type": "indirect", "least_direct_gap_eV": 2.49, "band_gap_with_spin_orbit_eV": 2.41, "sizes_of_the_largest_moments_within_atomic_spheres_μB": {"Ni": 0.79, "O": 0.11}}, "ground_state": {"method": "r²SCAN+U+rVV10", "program": "dft", "energy_above_hull_meV_per_atom": 109, "band_gap_eV": 1.13, "band_gap_with_spin_orbit_eV": 1.09, "magnetic_order": "antiferromagnetic"}, "notes_on_the_results": {"notes": ["The gap with spin–orbit coupling is HSE06's, less the 0.04 eV that the coupling takes from the gap in r²SCAN+U+rVV10 on this structure.", "The remaining notes are on the crystal's structure and ground state.", "The crystal's structure is within 0.1 Å of space group Fddd.", "The crystal's relaxation began in space group Fddd with 16 atoms in the primitive cell, and didn't keep that symmetry."]}, "run_times": {"this_property": ["HSE06 single point with band energies (32 atoms, 12 k-points, bands at 6 k-points, spin-polarised): 3.0 min on 32 vCPUs (Intel Xeon)."]}}